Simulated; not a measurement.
{"series": "recombinative desorption, as the cover of the other sites changes (reaction: Br* + H* → HBr(g); crystal: Si; face: (001)-2×1 with rebonded SB steps; at the two atoms of the upper terrace's last dimer (Si–Br and Si–H))", "what_changes": "the cover of the other sites", "about": "These values are gathered from the members' own records, and the series may have further members that aren't given here. A pair of members is compared in the methods that have both. The methods disagree on it if two put it in opposite orders, each by more than any stated margin, and it's otherwise too close to tell if one is within that margin. Signs are counted likewise. A percentage is null where the mean size is within the margin. Agreement between methods doesn't show that they're right.", "quantities": [{"quantity": "the largest rise on the whole way from the reactants to the products, any desorption included, in eV", "methods_and_checks": [{"for": ["H"], "about": "Plane-wave PAW DFT on slabs in the DFT code, with no zero-point terms. A learned potential proposed the structures, r²SCAN+rVV10 converged them, and any other method is a single point on those. This sort of step missed our check against measurements. Against 6 measured barriers to the desorption of H₂ from Si, Ge and diamond, and of HCl and HBr from Ge, with zero-point terms added and the lowest of our mechanisms for each, r²SCAN+rVV10 was off by 0.33 eV on average (15% of their mean size), and too high in 4. On the same structures the error was 0.34 eV (15%) in HSE06-D3(BJ), 0.43 eV (19%) in rev-vdW-DF2, 0.49 eV (21%) in RPBE. Of 8 differences over 0.3 eV between those cases, r²SCAN+rVV10 had the right sign in 8, and was off by 0.63 eV (39%) on average. Most of the references rest on desorption peaks with an assumed prefactor, and are uncertain by about 15%. The largest misses, on diamond, are each for one mechanism. RPBE has no dispersion term, so can put a state that dispersion binds, as it does a large adsorbed molecule, far too high. The methods' agreement is therefore also counted without it. A value “on a cluster” is a hybrid's on the slab, corrected to the named method on a cluster that is cut from it, and so isn't independent of that hybrid's."}, {"for": ["none"], "about": "Plane-wave PAW DFT on slabs in the DFT code, with no zero-point terms. A learned potential proposed the structures, r²SCAN+rVV10 converged them, and any other method is a single point on those. This sort of step missed our check against measurements. Against 6 measured barriers to the desorption of H₂ from Si, Ge and diamond, and of HCl and HBr from Ge, with zero-point terms added and the lowest of our mechanisms for each, r²SCAN+rVV10 was off by 0.33 eV on average (15% of their mean size), and too high in 4. On the same structures the error was 0.34 eV (15%) in HSE06-D3(BJ), 0.43 eV (19%) in rev-vdW-DF2, 0.49 eV (21%) in RPBE. Of 8 differences over 0.3 eV between those cases, r²SCAN+rVV10 had the right sign in 8, and was off by 0.63 eV (39%) on average. Most of the references rest on desorption peaks with an assumed prefactor, and are uncertain by about 15%. The largest misses, on diamond, are each for one mechanism. RPBE has no dispersion term, so can put a state that dispersion binds, as it does a large adsorbed molecule, far too high. The methods' agreement is therefore also counted without it."}], "members": [{"member": "H", "note": "Its own record lists a doubt. In one of its states a bare dimer is flat, and the methods disagree on what that costs.", "r²SCAN+rVV10": 3.0, "HSE06-D3(BJ)": 3.01, "rev-vdW-DF2": 2.8, "RPBE": 2.55}, {"member": "none", "note": "No saddle was found. Its own record lists a doubt.", "r²SCAN+rVV10": 2.87, "HSE06-D3(BJ)": 2.89, "rev-vdW-DF2": 2.62, "RPBE": 2.34}], "agreement": {"margin": 0.03, "all methods but RPBE": {"on_each_member's_sign": {"agree": 2, "disagree": 0}, "on_each_pair's_order": {"agree": 1, "disagree": 0}}, "all methods": {"on_each_member's_sign": {"agree": 2, "disagree": 0}, "on_each_pair's_order": {"agree": 1, "disagree": 0}}, "HSE06-D3(BJ) against r²SCAN+rVV10": {"on_each_member's_sign": {"agree": 2, "disagree": 0}, "on_each_pair's_order": {"agree": 1, "disagree": 0}, "mean_difference": 0.015, "mean_absolute_difference_as_percent_of_the_mean_size": 0.5, "mean_absolute_difference_in_changes_between_members_as_percent_of_their_mean_size": 7.7}, "rev-vdW-DF2 against r²SCAN+rVV10": {"on_each_member's_sign": {"agree": 2, "disagree": 0}, "on_each_pair's_order": {"agree": 1, "disagree": 0}, "mean_difference": -0.225, "mean_absolute_difference_as_percent_of_the_mean_size": 7.7, "mean_absolute_difference_in_changes_between_members_as_percent_of_their_mean_size": 38.5}, "RPBE against r²SCAN+rVV10": {"on_each_member's_sign": {"agree": 2, "disagree": 0}, "on_each_pair's_order": {"agree": 1, "disagree": 0}, "mean_difference": -0.49, "mean_absolute_difference_as_percent_of_the_mean_size": 16.7, "mean_absolute_difference_in_changes_between_members_as_percent_of_their_mean_size": 61.5}}}, {"quantity": "the reaction energy, in eV", "methods_and_checks": [{"for": ["H"], "about": "Plane-wave PAW DFT on slabs in the DFT code, with no zero-point terms. A learned potential proposed the structures, r²SCAN+rVV10 converged them, and any other method is a single point on those. This sort of step missed our check against measurements. Against 6 measured barriers to the desorption of H₂ from Si, Ge and diamond, and of HCl and HBr from Ge, with zero-point terms added and the lowest of our mechanisms for each, r²SCAN+rVV10 was off by 0.33 eV on average (15% of their mean size), and too high in 4. On the same structures the error was 0.34 eV (15%) in HSE06-D3(BJ), 0.43 eV (19%) in rev-vdW-DF2, 0.49 eV (21%) in RPBE. Of 8 differences over 0.3 eV between those cases, r²SCAN+rVV10 had the right sign in 8, and was off by 0.63 eV (39%) on average. Most of the references rest on desorption peaks with an assumed prefactor, and are uncertain by about 15%. The largest misses, on diamond, are each for one mechanism. RPBE has no dispersion term, so can put a state that dispersion binds, as it does a large adsorbed molecule, far too high. The methods' agreement is therefore also counted without it. A value “on a cluster” is a hybrid's on the slab, corrected to the named method on a cluster that is cut from it, and so isn't independent of that hybrid's."}, {"for": ["none"], "about": "Plane-wave PAW DFT on slabs in the DFT code, with no zero-point terms. A learned potential proposed the structures, r²SCAN+rVV10 converged them, and any other method is a single point on those. This sort of step missed our check against measurements. Against 6 measured barriers to the desorption of H₂ from Si, Ge and diamond, and of HCl and HBr from Ge, with zero-point terms added and the lowest of our mechanisms for each, r²SCAN+rVV10 was off by 0.33 eV on average (15% of their mean size), and too high in 4. On the same structures the error was 0.34 eV (15%) in HSE06-D3(BJ), 0.43 eV (19%) in rev-vdW-DF2, 0.49 eV (21%) in RPBE. Of 8 differences over 0.3 eV between those cases, r²SCAN+rVV10 had the right sign in 8, and was off by 0.63 eV (39%) on average. Most of the references rest on desorption peaks with an assumed prefactor, and are uncertain by about 15%. The largest misses, on diamond, are each for one mechanism. RPBE has no dispersion term, so can put a state that dispersion binds, as it does a large adsorbed molecule, far too high. The methods' agreement is therefore also counted without it."}], "members": [{"member": "H", "note": "Its own record lists a doubt. In one of its states a bare dimer is flat, and the methods disagree on what that costs.", "r²SCAN+rVV10": 3.0, "HSE06-D3(BJ)": 3.01, "rev-vdW-DF2": 2.8, "RPBE": 2.55}, {"member": "none", "note": "Its own record lists a doubt.", "r²SCAN+rVV10": 2.87, "HSE06-D3(BJ)": 2.89, "rev-vdW-DF2": 2.62, "RPBE": 2.34}], "agreement": {"margin": 0.03, "all methods but RPBE": {"on_each_member's_sign": {"agree": 2, "disagree": 0}, "on_each_pair's_order": {"agree": 1, "disagree": 0}}, "all methods": {"on_each_member's_sign": {"agree": 2, "disagree": 0}, "on_each_pair's_order": {"agree": 1, "disagree": 0}}, "HSE06-D3(BJ) against r²SCAN+rVV10": {"on_each_member's_sign": {"agree": 2, "disagree": 0}, "on_each_pair's_order": {"agree": 1, "disagree": 0}, "mean_difference": 0.015, "mean_absolute_difference_as_percent_of_the_mean_size": 0.5, "mean_absolute_difference_in_changes_between_members_as_percent_of_their_mean_size": 7.7}, "rev-vdW-DF2 against r²SCAN+rVV10": {"on_each_member's_sign": {"agree": 2, "disagree": 0}, "on_each_pair's_order": {"agree": 1, "disagree": 0}, "mean_difference": -0.225, "mean_absolute_difference_as_percent_of_the_mean_size": 7.7, "mean_absolute_difference_in_changes_between_members_as_percent_of_their_mean_size": 38.5}, "RPBE against r²SCAN+rVV10": {"on_each_member's_sign": {"agree": 2, "disagree": 0}, "on_each_pair's_order": {"agree": 1, "disagree": 0}, "mean_difference": -0.49, "mean_absolute_difference_as_percent_of_the_mean_size": 16.7, "mean_absolute_difference_in_changes_between_members_as_percent_of_their_mean_size": 61.5}}}]}